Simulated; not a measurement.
{"formula": "Ba4MgSn3O12", "space_group": "Im-3m", "property": "Bader charges", "method": {"name": "r²SCAN, with Bader's analysis of the density", "program": "our DFT code", "known_error": "In our tests on over 100 crystals, our DFT code's and VASP's mean charges of an element differed by 0.01 e in the median, and by about 0.3 e at most, in perchlorates, where our DFT code's match a calculation with all the electrons."}, "notes": ["Sites are numbered by element in the order of the structure's list, and are given only where an element's atoms differ by 0.05 e or more.", "A Bader charge is not an oxidation state: in a salt it's usually smaller, and in an alloy it also counts how the atoms share the space.", "Our own script averages the atoms' charges, and gives any maximum of the density on a bond between two like atoms of a non-metal or metalloid to those atoms.", "Electrons between the atoms, as in an electride, count as an atom's unless the density has a maximum there.", "The values leave out spin–orbit coupling.", "The remaining notes are on the crystal's structure and ground state.", "r²SCAN can give a metal moments that are too large, or that the real one lacks, and can choose the wrong order."], "caution": "The crystal's structure or ground state is in some doubt; see the notes after the results.", "values": {"mean_charges_e": {"Ba": 1.59, "Mg": 1.77, "Sn": 2.57, "O": -1.32}, "charges_of_unlike_sites_e": {"O1": -1.35, "O2": -1.29}, "mean_basin_volumes_Å3": {"Ba": 21.9, "Mg": 4.7, "Sn": 9.5, "O": 13.6}}, "structure": {"cell": {"a": 8.28}, "sites": [["Ba", "8c", 0.25, 0.25, 0.25], ["Mg", "2a", 0, 0, 0], ["Sn", "6b", 0, 0.5, 0.5], ["O", "12d", 0.25, 0, 0.5], ["O", "12e", 0.2543, 0, 0]], "relaxed_in": "r²SCAN", "starting_structure": "a calculated one from the Alexandria database"}, "ground_state": {"method": "r²SCAN", "program": "our DFT code", "energy_above_hull_meV_per_atom": 85, "magnetic_order": "ferromagnetic"}, "notes_on_the_results": {"notes": ["The remaining notes are on the crystal's structure and ground state.", "The ground state's Fermi level lies about 0.3 eV below a gap of about 2.9 eV, with 2 holes between them for every 20 atoms. The crystal's carriers and moments are those of holes in its anions' p bands. A functional without exact exchange spreads such holes too far, and so can a hybrid on the same symmetric structure. A real crystal would probably trap them, on single anions or in bonds between two, and not be a magnetic metal."]}, "run_times": {"this_property": ["Our DFT code, r²SCAN single point with Bader charges (20 atoms, 8×8×8 k-mesh, spin-polarised): 39 s on 16 vCPUs (Intel Xeon)."]}}